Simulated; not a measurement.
{"formula": "LiFeF4", "space_group": "C2/c", "property": "magnetic ground state among collinear orders", "method": {"name": "r²SCAN+U (U = 2.5 eV on Fe)", "program": "dft", "known_error": "On oxides and halides with a U in our tests, it told rightly whether a magnet has a net moment or is an antiferromagnet in 158 of 184, missed measured ordered moments by 0.3 μB on average, and gave an order to 10 of 11 that really have none. Its competing phases and elements may have used any of our builds. Put on one zero, their energies agreed within 0.13 meV per atom in nine of ten, but about one magnetic run in fifty ended in another state."}, "notes": ["The moments are spins alone, and a site's is that within a sphere whose radius is about 0.4 of its atom's shortest bond.", "A label such as F1 counts that element's sites, in the structure's order.", "In our tests on five chlorides and bromides, the gap in r²SCAN with a U was up to 1.5 eV too narrow. We have tested no fluoride, whose gap may be several eV too narrow."], "caution": "Some of these results are doubtful; see the notes after them.", "values": {"magnetic_order": "antiferromagnetic", "kind_of_order_is_decided_in_this_method": true, "net_moment_μB_per_formula_unit": 0.0, "site_moments_μB": {"Fe": [4.08, -4.08], "F1": [0.09, -0.09]}, "list_of_orders": [{"order": "the ground state's order (spins opposed in all of the Fe–Fe pairs at 3.70 Å, none at 5.07 Å, none at 6.38 Å and all at 6.40 Å)", "energy_meV_per_magnetic_atom": -80}, {"order": "spins opposed in all of the Fe–Fe pairs at 3.70 Å, none at 5.07 Å, all at 6.38 Å and none at 6.40 Å", "energy_meV_per_magnetic_atom": -80}, {"order": "spins opposed in half of the Fe–Fe pairs at 3.70 Å, none at 5.07 Å, half at 6.38 Å and all at 6.40 Å", "energy_meV_per_magnetic_atom": -42}, {"order": "spins opposed in half of the Fe–Fe pairs at 3.70 Å, all at 5.07 Å, half at 6.38 Å and half at 6.40 Å", "energy_meV_per_magnetic_atom": -41}, {"order": "parallel spins", "energy_meV_per_magnetic_atom": 0}]}, "structure": {"cell": {"a": 11.72, "b": 5.099, "c": 5.41, "beta": 91.77}, "sites": [["Li", "4e", 0, 0.5042, 0.25], ["Fe", "4c", 0.25, 0.25, 0], ["F", "8f", 0.0946, 0.3662, 0.0086], ["F", "8f", 0.2119, 0.0519, 0.7019]], "relaxed_in": "r²SCAN+U (U = 2.5 eV on Fe)", "starting_structure": "a calculated one from the Alexandria database"}, "ground_state": {"method": "r²SCAN+U", "program": "dft", "energy_above_hull_meV_per_atom": 15}, "notes_on_the_results": {"notes": ["By their coarse meshes of k-points, the list's energies can be several meV off.", "The crystal lies 15 meV per atom above another structure of this formula, one from our own calculations in space group Pbcn.", "Spins are opposed in all of the Fe–Fe pairs at 3.72 Å and in none at 5.10 Å. The spins form alternating (010) layers, 2.5 Å apart. The pairs that F bridges at over 140° are Fe–F–Fe at 3.72 Å (146°), all opposed.", "This is the lowest state found from ten collinear starts. The list's distances and energies, per Fe, are from rougher runs with fewer k-points, on the structure relaxed from parallel spins. With the two compared states relaxed and with the full k-points, this state lies 84 meV per Fe below parallel spins. The list leaves out further states, from −41 up."]}}